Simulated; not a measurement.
{"formula": "TlAgPaTe3", "space_group": "Cmcm", "property": "magnetic ordering temperature, exchange couplings and magnons", "method": {"name": "r²SCAN linear response, with a classical Monte Carlo", "program": "The DFT code and UppASD 6.0.2", "known_error": "Our tests had too few crystals with such spins to give its error."}, "notes": ["The spins are turned slightly, with all the electrons free to relax, and the energy is mapped on E = −Σ J e·e over pairs of unit vectors, so a positive J favours parallel spins.", "The response is on a k-mesh of 40 points, with 252 empty bands and a smearing of 0.05 eV.", "The Curie–Weiss temperature is much rougher than an ordering temperature, and can have the wrong sign where couplings compete.", "With the same couplings, quantum spins S would have mean-field and Curie–Weiss temperatures (S + 1)/S times as large as these classical ones.", "The remaining notes are on the crystal's structure and ground state.", "Few compounds of Pa have been made, so a missing competing phase is likelier than usual.", "A partly filled 5f shell has several states in r²SCAN, and a calculation can end in one that is up to 0.1 eV per atom above the lowest, with another gap and another ranking of the magnetic orders.", "With moments on an open 5f shell, the gap in r²SCAN+rVV10 was typically one to two thirds of HSE06's in our tests, both without spin–orbit coupling, which may narrow them.", "With spin–orbit coupling a gap in r²SCAN+rVV10 is usually too narrow, so it needn't be nearer the real one than the gap without.", "r²SCAN+rVV10 can choose the wrong magnetic order, or give one to a crystal that really has none."], "caution": "Some of these results are doubtful; see the notes after them.", "structure": {"cell": {"a": 4.442, "b": 15.075, "c": 11.472}, "sites": [["Tl", "4c", 0, 0.2428, 0.25], ["Ag", "4c", 0, 0.5356, 0.25], ["Pa", "4a", 0, 0, 0], ["Te", "4c", 0, 0.9205, 0.25], ["Te", "8f", 0, 0.3609, 0.5498]], "relaxed_in": "r²SCAN+rVV10", "starting_structure": "a calculated one from the Open Quantum Materials Database"}, "values": {"neel_temperature_K": null}, "ground_state": {"method": "r²SCAN+rVV10", "program": "dft", "energy_above_hull_meV_per_atom": 0, "magnetic_order": "antiferromagnetic"}, "notes_on_the_results": {"notes": ["Because of the f moments of Pa, none of the figures below is given as a value.", "In this calculation it is an insulator. Its spins are Pa 1.04 μB, with what they induce around them. Spin–orbit coupling is left out, and the functional describes the f moments of Pa badly, so what follows may be far from the truth.", "The chief couplings in meV, each with the first atom's number of such neighbours and how their spins lie: Pa–Pa −1.75 (2 at 4.44 Å, opposed), −1.09 (2 at 5.74 Å, opposed), +0.10 (4 at 7.25 Å, parallel), +0.03 (4 at 7.86 Å, half opposed), −0.24 (2 at 8.88 Å, parallel).", "All of one atom's couplings add up to: Pa +5.72 meV. In such a sum each counts as positive where it favours this order. The model fades them out between 7 and 14 Å, and each sum is of the faded ones, though the chief couplings are given whole. In the model, parallel spins lie 5.7 meV per spin above this order, with the structure held.", "In the model this order is stable against every small turn, so no spiral, canting or other order lies lower.", "In a classical Monte Carlo (UppASD) it orders at 8.1 K, against 22 K in mean field. In one direction its order has next to no stiffness, since its layers or chains are hardly coupled or since couplings cancel, and a lone layer or chain of such spins never quite orders. So the Monte Carlo's figure is only an estimate: the temperature at which the order spreads across the finite sample that was simulated, or across one of its layers. Whether and where the real crystal orders would depend on its anisotropy and on quantum fluctuations, which are left out. The Curie–Weiss temperature is −22 K for these classical spins.", "Magnons, by UppASD's linear spin-wave theory without anisotropy: their band is 13 meV wide, and long waves travel at 6.4 km/s in the fastest direction and 0.28 in the slowest.", "In our tests this response put near neighbours' couplings up to about 4 meV too far in favour of the order that it started from. With couplings as weak as these, that can decide whether the order is stable, and raise its temperature and its magnons' energies and speeds.", "The remaining notes are on the crystal's structure and ground state.", "The ground state's moments on protactinium are the spins alone, without the orbital moments that spin–orbit coupling brings. The real moments on protactinium, and their order, may be quite different, or they may vanish.", "The ground state's band edges weren't searched for again with spin–orbit coupling, so its gap with that may be too wide."]}, "run_times": {"this_property": ["r²SCAN single point (24 atoms, 20 k-points, spin-polarised, light settings): 24 s on 16 vCPUs (Intel Xeon).", "r²SCAN single point with exchange couplings (24 atoms, 40 k-points, spin-polarised): 17 min on 32 vCPUs (Intel Xeon).", "UppASD, classical Heisenberg Monte Carlo temperature scan with the model's ground state and spin waves (4 spins and 116 couplings per cell, supercells of some thousands of spins): 30 s on 16 vCPUs (AMD EPYC).", "Together these used 9.2 vCPU-hours."]}}